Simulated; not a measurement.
{"formula": "BiScIn2O6", "space_group": "R3", "property": "band gap", "method": {"name": "HSE06, without phonons or spin–orbit coupling, but for the values that name the coupling", "program": "dft", "known_error": "In our tests on 56 compounds of Tl, Pb or Bi, HSE06 without spin–orbit coupling missed the measured gap by 0.5 eV on average, and was usually too wide."}, "notes": ["HSE06's band edges were sought on its k-mesh, at points where the ground state's bands lie at or near their edges, and where its own levels pointed to a narrower gap. So a place that symmetry doesn't fix is usually taken from those bands, and is only rough.", "The change that spin–orbit coupling makes to the gap is from HSE06 made self-consistent with it.", "In our tests on 16 gaps under 4 eV, HSE06 with the coupling was 0.2 eV narrower than measured on average, and it can be 1 eV narrower in an ionic crystal.", "Coordinates of k are in the reciprocal axes of the conventional cell."], "values": {"band_gap_eV": 3.81, "gap_type": "indirect", "valence_top_at": "near k = (0.22, −0.03, 1.33)", "conduction_bottom_at": "Γ", "least_direct_gap_eV": 3.96, "least_direct_gap_at": "zone-boundary point k = (0, 0, 1.5)", "band_gap_with_spin_orbit_eV": 3.53, "least_direct_gap_with_spin_orbit_eV": 3.58}, "structure": {"cell": {"a": 5.605, "c": 14.685}, "sites": [["Bi", "3a", 0, 0, 0], ["Sc", "3a", 0, 0, 0.4883], ["In", "3a", 0, 0, 0.2759], ["In", "3a", 0, 0, 0.7814], ["O", "9b", 0.0265, 0.6689, 0.5479], ["O", "9b", 0.0344, 0.2954, 0.3859]], "relaxed_in": "r²SCAN", "starting_structure": "a calculated one from the Alexandria database"}, "ground_state": {"method": "r²SCAN", "program": "dft", "energy_above_hull_meV_per_atom": 78, "band_gap_eV": 3.08, "band_gap_with_spin_orbit_eV": 2.86, "magnetic_order": "none"}, "run_times": {"this_property": ["HSE06 single point with band energies, 2 runs (10 atoms): 15 s (3×3×3 k-mesh, bands at 4 k-points) and 22 s (50 k-points, bands at 5 k-points) on 16 vCPUs (AMD EPYC).", "HSE06+SOC single point with band energies (10 atoms, 3×3×3 k-mesh, bands at 4 k-points): 2.0 min on 16 vCPUs (AMD EPYC).", "Together these used 43 vCPU-minutes."]}}